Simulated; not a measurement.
{"material": "amorphous Si₅₃Al₄₀Zr₇ oxide", "nominal_atomic_percent": {"Al": 14.29, "O": 64.29, "Si": 18.93, "Zr": 2.5}, "how_its_cells_were_made": "The learned potential PET-MAD-S 1.6 cooled 6 melts of about 98 atoms (starting temperature 3700 to 4400 K) at 81 to 98 K/ps, with its pressure corrected to DFT's, to 45% of their starting temperature, and then to 300 K in a few ps. VASP, in r²SCAN+rVV10 without spin, then relaxed each glass's atoms and volume at 0 K. Springs kept the hot anions from pairing. So fast a quench leaves more disorder than a real glass has, and the composition may really crystallise or unmix.", "cells": 6, "density": {"method": "The volume that VASP's r²SCAN+rVV10 gave after the learned potential's quench.", "known_error": "It was 4% from the measured density (root mean square) in 45 oxide glasses and dense films.", "g_per_cm3": 2.71}, "thermal_conductivity": {"method": "Calculated by the harmonic theory of Allen and Feldman, in r²SCAN+rVV10 without spin, by our plane-wave PAW DFT code. That relaxed each cell's atoms again at its volume, to 0.003 eV/Å, and found its force constants by perturbation theory, at 500 eV and Γ. They were interpolated to 4×4×4 wavevectors, with the long-ranged forces of the Born charges. A mode's diffusivity sums its couplings to the others by the heat flux, and we gave that sum's delta function a Gaussian's standard deviation of 1.5 meV, which is four spacings of the lower half of the modes. The modes have Bose–Einstein statistics, and the structure is frozen at every temperature. Anharmonicity, the long free paths of sound waves, any electrons' heat and a film's interfaces are left out.", "known_error": "It usually reads low, and it failed its check on films. For about 55 bulk oxide glasses at room temperature, it gave a median 0.8 of the measured value, and 0.65 to 1.1 for eight in ten. About a quarter of those were measured as diffusivities, which we multiplied by our own heat capacities. For 19 oxide and nitride films the median was 0.8 too, but that range was 0.5 to 1.6, and it predicted the changes between one laboratory's films no better than assuming none. In–Zn and In–Ga–Zn oxides read 0.45 to 0.75, and no oxide of Hf or Zr could be checked. Other temperatures are nearly unchecked, and the cold values can be much lower still, as Si₃N₄'s was at 100 K.", "numerical_tests": "In tests on three to fourteen oxide cells each, other k-points, a higher cutoff or HSE06 moved the value at 300 K by under 2%. Twice the atoms moved Al₂O₃'s by 2%, and SiO₂'s by −1 ± 8%. VASP's force constants, with our own sum, agreed within 3% in two cells.", "at_300_k_w_per_m_k": 0.927, "its_standard_error_over_the_cells": 0.02, "by_cell_at_300_k_w_per_m_k": {"1": 0.935, "2": 0.97, "3": 0.959, "4": 0.905, "5": 0.847, "6": 0.945}, "thermal_diffusivity_at_300_k_mm2_per_s": 0.479, "by_temperature_w_per_m_k": {"100 K": 0.429, "150 K": 0.62, "200 K": 0.755, "250 K": 0.854, "300 K": 0.927, "400 K": 1.02, "500 K": 1.08, "600 K": 1.12}}, "minimum_thermal_conductivity": {"method": "Cahill and Pohl's formula, for comparison, with the speeds of sound from Voigt's averages of VASP's r²SCAN+rVV10 elastic constants. For those a learned potential proposed how the ions follow a strain.", "known_error": "For about 75 oxides and nitrides, the value at 300 K was a median 1.0 times the measured one, and 0.7 to 1.6 for eight in ten. Such cells' Young's moduli average about a fifth under the measured ones, so the speeds are probably a tenth low.", "longitudinal_and_transverse_speeds_km_per_s": [6.14, 3.63], "at_300_k_w_per_m_k": 1.1, "at_high_temperature_w_per_m_k": 1.3}, "thermodynamics": {"method": "Our harmonic sums over the same r²SCAN+rVV10 modes of our DFT code, at constant volume.", "known_error": "They weren't checked against measurements. They leave out anharmonicity, expansion, the glass transition and the configurational entropy.", "heat_capacity_j_per_g_k": {"100 K": 0.244, "150 K": 0.395, "200 K": 0.523, "250 K": 0.628, "300 K": 0.714, "400 K": 0.841, "500 K": 0.924, "600 K": 0.98}, "vibrational_entropy_at_300_k_j_per_k_and_mole_of_atoms": 14.3, "zero_point_energy_mev_per_atom": 96.9}, "vibrations": {"method": "Our sums over the same harmonic r²SCAN+rVV10 modes and Allen–Feldman diffusivities of our DFT code, with the cells pooled. A participation ratio is 1 where all atoms share a mode's energy equally.", "known_error": "They weren't checked against measurements. In four cells of various glasses, VASP's wavenumbers agreed within about 5 cm⁻¹ (root mean square). So small a cell describes the lowest band poorly, and overstates a localised mode's participation ratio.", "columns": ["per cent of the modes", "their mean diffusivity in mm²/s", "per cent of the conductivity at 300 K", "their mean participation ratio at Γ", "per cent of the infrared intensity at Γ, by the Born charges of every cell"], "by_wavenumber_per_cm": {"0 to 100": [4.9, 0.874, 14.3, 0.38, 0.2], "100 to 200": [12.3, 0.666, 26.2, 0.47, 1.0], "200 to 300": [13.5, 0.557, 22.4, 0.47, 2.7], "300 to 400": [13.5, 0.436, 15.7, 0.47, 7.0], "400 to 500": [11.5, 0.336, 8.9, 0.44, 10.1], "500 to 600": [8.5, 0.313, 5.2, 0.36, 7.7], "600 to 700": [7.0, 0.273, 3.0, 0.31, 8.7], "700 to 800": [6.9, 0.202, 1.8, 0.26, 7.7], "800 to 900": [5.0, 0.162, 0.8, 0.16, 11.3], "900 to 1000": [4.5, 0.135, 0.5, 0.11, 11.9], "1000 to 1100": [6.6, 0.194, 0.7, 0.16, 19.0], "1100 to 1200": [4.8, 0.236, 0.5, 0.13, 10.3], "1200 to 1300": [1.1, 0.204, 0.1, 0.06, 2.4]}}, "dielectric_response": {"method": "Perturbation theory in r²SCAN+rVV10 by our DFT code, on a shifted 2×2×2 mesh, with the ions' part from the harmonic modes at Γ. One soft mode can dominate that part in a cell, so these are medians over every cell.", "known_error": "These weren't themselves checked against measurements. In 356 oxide cells both constants were a median 2% above those of a method in VASP, whose static constant erred by about 25% against measured oxides. That one was 1.6 to 1.8 times too high for five of nine films with much La or Zr, and only 0.4 to 0.6 of the four highest measured constants, those of Nb₂O₅, SrTa₂O₆, LaLuO₃ and a bismuth borate.", "electronic_dielectric_constant": 2.49, "static_dielectric_constant": 5.71, "mean_born_charges_e": {"Al": 2.76, "O": -1.72, "Si": 3.19, "Zr": 4.19}}, "run_times": ["r²SCAN+rVV10 relaxation, perturbation theory with a field and Allen–Feldman sums in our DFT code, 6 runs (98 to 101 atoms): 249 to 504 s each on 16 vCPUs (AMD EPYC)."]}